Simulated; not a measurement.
{"formula": "SmPdZn", "space_group": "P-62m", "property": "phonon-limited electrical resistivity", "method": {"name": "Harmonic phonons and their coupling to the electrons by linear response in r²SCAN, without spin–orbit coupling, and then the Boltzmann equation, whose result our own script scales to the converged plasma energy", "program": "our DFT code", "known_error": "In our tests it gave 0.35 to 1.6 times the measured resistivities of 37 compounds, and typically 0.85 times, but no crystal in those tests has 4f moments."}, "notes": ["The mesh of phonons stands for a supercell 12 Å wide. The electrons' smearing of 0.4 eV, with which the phonons were calculated, can hide a weak charge-density wave. For the sums over the Fermi surface, the phonons and their coupling were interpolated onto a much denser mesh.", "The resistivity that is given without an axis is the inverse of the conductivity's mean over directions, the mean free path is a mean too, and the plasma energy a root mean square.", "Spin fluctuations are left out, and if they are strong here they would add to the resistivity. The 4f moments of Sm, which would scatter the carriers too, are left out.", "In our tests on 20 superconductors, λ in r²SCAN was typically 1.5 times the value inferred from experiment.", "The remaining notes are on the crystal's structure and ground state.", "A real form can lie above another if it is made at high pressure or temperature. DFT can also misrank two forms, as r²SCAN puts rutile above anatase, and hcp Co above bcc.", "Sm is calculated as trivalent, with its 4f electrons held in the core, so their moment and levels are left out. Its PAW file is pslibrary's, regenerated with an added f projector that was set by agreement with VASP."], "caution": "Some of these results are doubtful; see the notes after them.", "structure": {"cell": {"a": 7.334, "c": 3.904}, "sites": [["Sm", "3f", 0.4078, 0, 0], ["Pd", "1a", 0, 0, 0], ["Pd", "2d", "1/3", "2/3", 0.5], ["Zn", "3g", 0.7561, 0, 0.5]], "relaxed_in": "r²SCAN", "starting_structure": "a calculated one from the Materials Project"}, "values": {"resistivity_300K_microohm_cm": 54, "resistivity_by_axis_300K_microohm_cm": {"a": 68, "c": 39}, "resistivity_rise_300K_percent_per_K": 0.34, "resistivity_77K_microohm_cm": 11, "resistivity_of_8nm_wire_along_best_of_three_axes_300K_microohm_cm": 46, "current_weighted_mean_free_path_300K_nm": 3.3, "drude_lifetime_300K_fs": 6.3, "electronic_thermal_conductivity_by_wiedemann_franz_300K_W_per_m_K": 13, "plasma_energy_eV": 3.8, "plasma_energy_by_axis_eV": {"a": 3.3, "c": 4.6}, "root_mean_square_fermi_speed_1e6_m_per_s": 0.4, "states_of_both_spins_at_fermi_level_per_eV_per_atom": 0.71, "electron_phonon_coupling_lambda": 0.68, "transport_electron_phonon_coupling": 0.7, "phonon_energy_below_which_half_of_the_transport_coupling_lies_meV": 10, "phonon_energy_below_which_half_of_the_resistivity_at_77K_lies_meV": 9.8}, "ground_state": {"method": "r²SCAN", "program": "our DFT code", "energy_above_hull_meV_per_atom": 9, "magnetic_order_without_4f_moments": "none"}, "notes_on_the_results": {"notes": ["The density of states is averaged over much less than 0.1 eV, and a mean over that range differs from it.", "In μΩ cm, the resistivity is 1207 times the transport coupling, λ_tr, over the square of the plasma energy in eV, times 0.98 for how fully 300 K excites the phonons, and times 0.94 for the rest: the current favours the states that scatter least, and the bands change within kT of the Fermi level. The rise with temperature and the value at 77 K are by Ziman's formula, which at 77 K lay 10 to 80% above the full Boltzmann equation in our tests.", "The wire is a square one along c, the best of three directions at right angles, whose walls scatter every electron diffusely. Wires in other directions may differ: in our two tests on cubic metals, they gave up to 7% more in NiAl, and about twice as much in ReO₃.", "The mean free path isn't scaled to the converged plasma energy, and its convergence with the mesh for the Fermi surface wasn't checked. With an eighth of the points on the mesh for the Fermi surface, the resistivity comes out within 1%, and the wire's differs by 1%. The full mesh's density of states is within 3% of the converged one. The phonons' own mesh wasn't refined. At q = (0, 0, 0.5) and q = (0.5, 0, 0.5) in the reciprocal axes of the cell that is given, where a distortion would double the primitive cell, the phonons are merely interpolated, so an instability there could be missed.", "The remaining notes are on the crystal's structure and ground state.", "The crystal lies 9 meV per atom above another structure of this formula, one built by analogy with a form of CePdZn, in space group Pnma."]}, "run_times": {"this_property": ["Our DFT code, r²SCAN single point, 2 runs (9 atoms): 6 s (54 k-points) and 20 s (637 k-points) on 4 vCPUs (AMD EPYC).", "Our DFT code, r²SCAN relaxation (9 atoms, 250 k-points, 4 steps): 18 s on 4 vCPUs (AMD EPYC).", "Our DFT code, r²SCAN DFPT electron–phonon coupling with its ground state, Boltzmann resistivity and Eliashberg equations (9 atoms, 324 k-points, 12-point q-mesh, 6,144-point fine k- and q-mesh): 14 min on 60 vCPUs (Intel Xeon).", "Together these used 14 vCPU-hours."]}}